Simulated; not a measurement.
{"formula": "Y3Mg3RhGa2", "space_group": "P-62m", "property": "plasma frequency and Fermi velocity", "method": {"name": "r²SCAN", "program": "The DFT code and BoltzTraP2 26.3.1", "known_error": "In our tests on 28 metals, its plasma frequencies missed the measured ones by 13% in the median and were mostly too high, most of all in the magnets Fe and FeSn, at 1.7 and 2.6 times the measured."}, "notes": ["BoltzTraP2 interpolated the bands from 231 irreducible k-points. The sums over the Fermi surface are at 300 K, without spin–orbit coupling. The plasma frequency is Drude's, unscreened. All electrons are taken to have one mean free path λ, which isn't calculated. Correlations that make electrons heavier are left out."], "structure": {"cell": {"a": 7.285, "c": 4.306}, "sites": [["Y", "3f", 0.4086, 0, 0], ["Mg", "3g", 0.7625, 0, 0.5], ["Rh", "1a", 0, 0, 0], ["Ga", "2d", "1/3", "2/3", 0.5]], "relaxed_in": "r²SCAN", "starting_structure": "a calculated one from the Open Quantum Materials Database"}, "values": {"plasma_frequency_eV": 3.43, "rms_fermi_velocity_1e5_m_per_s": 3.76, "resistivity_times_mean_free_path_1e-16_ohm_m2": 16.9, "lowest_plasma_frequency_eV": 3.1, "highest_plasma_frequency_eV": 4.0, "resistivity_times_mean_free_path_along_best_axis_1e-16_ohm_m2": 12.0, "resistivity_times_mean_free_path_along_worst_axis_1e-16_ohm_m2": 21.1}, "ground_state": {"method": "r²SCAN", "program": "dft", "energy_above_hull_meV_per_atom": 26, "magnetic_order": "none"}, "notes_on_the_results": {"notes": ["The plasma frequency is 3.10 eV in the ab plane and 4.00 along c, with a root mean square of 3.43. On their own k-mesh, these sums have 0.70 states per eV and atom at the Fermi level.", "The resistivity times λ is 21.1 × 10⁻¹⁶ Ω m² in the ab plane and 12.0 along c, with a harmonic mean of 16.9."]}, "run_times": {"this_property": ["r²SCAN single point with band energies, 2 runs (9 atoms, 324 k-points): 19 s (bands at 48 k-points) and 26 s (bands at 96 k-points) on 4 vCPUs (AMD EPYC).", "r²SCAN single point with band energies, 3 runs (9 atoms, 324 k-points): from 9 s (bands at 231 k-points) to 17 s (bands at 320 k-points) on 16 vCPUs (AMD EPYC), summing to 42 s.", "BoltzTraP2, band interpolation and Boltzmann transport, 3 runs (9 atoms, 6 bands): from 4 s (96 irreducible k-points) to 5 s (231 irreducible k-points) on 4 vCPUs (AMD EPYC), summing to 14 s.", "Together these used 15 vCPU-minutes."]}}